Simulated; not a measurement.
{"formula": "RbFeCl3", "space_group": "C2/c", "property": "lattice thermal conductivity", "of": {"temperature_K": 300}, "method": {"name": "the phonons' Boltzmann equation with three-phonon, four-phonon and isotope scattering but none by spins, and wave-like tunnelling between branches, on forces from r²SCAN+U", "program": "The DFT code, phono3py 4.13 and FourPhonon 1.3, with our own scripts for the force constants", "known_error": "Our test against measurement left out runs that failed such a check."}, "notes": ["The crystal is taken as perfectly ordered, and any mixing of its elements on one kind of site, as in a solid solution, would usually lower the conductivity, and greatly if their masses differ widely.", "An element's sites are numbered in the order in which the structure lists them.", "Wavevectors q are in the reciprocal axes of the conventional cell.", "The remaining notes are on the crystal's structure and ground state.", "In our tests on five chlorides and bromides, the gap in r²SCAN with a U was up to 1.5 eV too narrow.", "r²SCAN+U can choose the wrong magnetic order, or give one to a crystal that really has none.", "With a U, an order of the d orbitals can distort a crystal far more than it really does."], "caution": "Some of these results are doubtful; see the notes after them.", "structure": {"cell": {"a": 7.06, "b": 12.34, "c": 6.044, "beta": 92.22}, "sites": [["Rb", "4e", 0, 0.3307, 0.25], ["Fe", "4a", 0, 0, 0], ["Cl", "4e", 0, 0.838, 0.25], ["Cl", "8f", 0.2425, 0.0796, 0.2731]], "relaxed_in": "r²SCAN+U (U = 2.5 eV on Fe)", "starting_structure": "a calculated one from the Materials Cloud three-dimensional crystals database, as copied in the data set Massive Atomic Diversity"}, "values": {"conductivity_W_per_m_K": null}, "ground_state": {"method": "r²SCAN+U", "program": "dft", "energy_above_hull_meV_per_atom": 0, "magnetic_order": "antiferromagnetic"}, "notes_on_the_results": {"notes": ["Those differ slightly, which adds to the error of any difference between the runs, and can by itself fail a check.", "The conductivity isn't settled, since the fitted force constants miss the harmonic forces by 18.7%, where the limit is 15%. That is a failure of the fit, which in a magnet or a metal can come of the electrons changing their state as the atoms move.", "The solution itself came to 0.89 W/(m K), as a mean over directions. That and the figures below may be far off, and count as no values. The force constants were fitted to the forces in 70 randomly displaced supercells, with Born charges found by perturbation theory with PBEsol+U, on the crystal as relaxed in that, with a U of 3.5 eV on Fe.", "By direction, the solution came to 0.50 W/(m K) along a, 0.46 along b and 1.71 along c.", "The forces are those of the antiferromagnetic state that was calculated, at 0 K. Its spins or orbitals then have less symmetry than the crystal, so the fit averages the force constants over their domains, and misses the harmonic forces by 18.7%. Heat that the spins carry is left out, and so is their scattering of phonons. That scattering would lower the lattice's part, above all where the spins are disordered. In our test at 300 K, MnF₂, MnO and MnTe, and NiO and Fe₂O₃ with a U, came out at 0.7 to 1.4 times their measured conductivities, but Cr₂O₃ at 3.4 times.", "The heat capacity is 1.51 MJ/(m³ K). In displacements as large as classical thermal motion's, the cubic forces are 27% of the harmonic ones. The strongest bonds set that figure, which says little of a loosely held atom. Over all the modes, most of which carry little heat, the phonons' widths are on average 8.0% of their frequencies. Four-phonon collisions make 6% of the scattering of those that carry the heat.", "Half of the heat is carried by phonons below 50 cm⁻¹, and nine tenths below 177, in a spectrum that reaches 289. Half is carried by free paths of over 3.6 nm, in modes that hold 3.7% of the heat capacity. Half is carried by phonons that are faster than 1.9 km/s, and half by those that live longer than 1.7 ps. These medians follow whichever modes still carry the heat, so more scattering can raise them. Those figures are of the mean over directions. In the worst one, half of the heat is carried by modes that hold 0.48% of the heat capacity, and the carriers' velocities have a median component that way of 1.3 km/s, and their lifetimes a median of 3.1 ps. In the best, those are 3.0%, 2.1 km/s and 1.3 ps.", "By frequency, in steps of 25 cm⁻¹ from zero, the shares of the heat are 25, 24, 11, 12, 11, 4, 3, 3 and 4%, with 3% above 225. By branch, counted from the lowest at each wavevector, the first 6 carry 15, 12, 14, 6, 6 and 2%, and the other 24 together 46%.", "These are the 8 modes with the largest shares of the heat on this mesh of 990 wavevectors, each with its number of equivalent wavevectors, its frequency, speed and lifetime, and their joint share: branch 3 at q = (1/9, 0, 0), ×2, 17 cm⁻¹, 3.2 km/s, 19 ps, 1.7%; branch 3 at q = (0, 1/5, 0), ×2, 18 cm⁻¹, 3.3 km/s, 13 ps, 1.3%; branch 2 at q = (1/9, 1/5, −1/11), ×4, 17 cm⁻¹, 2.7 km/s, 12 ps, 1.2%; branch 3 at q = (0, 0, 1/11), ×2, 19 cm⁻¹, 3.5 km/s, 12 ps, 1.2%; branch 3 at q = (1/9, 1/5, 0), ×4, 24 cm⁻¹, 3.1 km/s, 7.4 ps, 1.1%; branch 3 at q = (0, 1/5, 1/11), ×4, 21 cm⁻¹, 2.9 km/s, 7.2 ps, 0.9%; branch 2 at q = (0, 1/5, 0), ×2, 10 cm⁻¹, 1.8 km/s, 22 ps, 0.7%; branch 2 at q = (0, 1/5, 1/11), ×4, 16 cm⁻¹, 2.1 km/s, 9.9 ps, 0.7%. The modes nearest Γ also stand for the longer waves that the mesh misses, so their shares, and those of the lowest frequencies, depend on the mesh.", "It would be 5% higher without four-phonon scattering, the same with one isotope of each element, and 1% lower by relaxation times, which treat every collision as resisting the flow. Tunnelling between modes gives 24% of it, or 0.21 W/(m K), which is left out of the shares of the heat above. Our own correction for the longest sound waves, which phono3py's mesh samples poorly, gives 5% of the conductivity. In grains of 100 nm, whose walls scatter every phonon, it is 0.84 W/(m K), or 94% as much. That includes 0.21 W/(m K) of tunnelling, which was calculated again with the walls' scattering added to the modes' widths. Of the heat in those grains, tunnelling aside, half is carried below 56 cm⁻¹ and nine tenths below 185, and the lowest three branches carry 37%. With tunnelling, the conductivity within such a grain is 0.46 W/(m K) along a, 0.42 along b and 1.64 along c. Tunnelling isn't calculated again for the mean values without four-phonon scattering and with one isotope of each element, but is held at 0.21 W/(m K).", "By the fitted force constants, the lowest optical mode at Γ is 39 cm⁻¹, moving the atoms mostly along c, with 65% of its kinetic energy on Rb, 22% on Cl (15% on Cl2) and 13% on Fe; and the lowest mode of the waves that double the cell, at q = (1/2, 1/2, 0), is 18 cm⁻¹, moving the atoms mostly along c, with 61% of its kinetic energy on Cl (41% on Cl2 and 20% on Cl1) and 34% on Fe. Under 40 cm⁻¹ the fit can be off by tens of cm⁻¹, and can hide a weak instability. A mode can be low because its atoms are heavy, so these shares needn't show which atom is held most loosely.", "At 300 K its phonons are strongly damped. Heat then also shifts their frequencies, which is left out, and can change the value by a third or more.", "In its harmonic spectrum, by frozen waves, a mode at Γ or on the zone's boundary is too soft, beside the calculation's noise, to be sure of its frequency or that it's real.", "The remaining notes are on the crystal's structure and ground state.", "The crystal's relaxation began in space group P6_3/mmc with 10 atoms in the primitive cell, and didn't keep that symmetry."]}, "run_times": {"this_property": ["Drawing of randomly displaced supercells: 2 s on 4 vCPUs (AMD EPYC).", "r²SCAN+U single point, 56 runs (spin-polarised): from 54 s (60 atoms, 2 k-points) to 6.6 min (100 atoms, 4 k-points) on 16 vCPUs (AMD EPYC), summing to 2.4 h.", "r²SCAN+U single point, 2 runs (60 atoms, 1 k-point, spin-polarised): 60 s to 2.0 min each on 4 vCPUs (AMD EPYC).", "r²SCAN+U single point, 7 runs (spin-polarised): from 15 min (100 atoms, 1 k-point) to 35 min (80 atoms, 2 k-points) on 16 vCPUs (AMD EPYC), summing to 3.1 h.", "r²SCAN+U single point, 9 runs (spin-polarised): from 25 min (80 atoms, 4 k-points) to 74 min (100 atoms, 4 k-points) on 32 vCPUs, summing to 6.1 h.", "r²SCAN+U single point, with its SCF unconverged, 9 runs (spin-polarised): from 12 min (100 atoms, 2 k-points) to 32 min (100 atoms, 4 k-points) on 16 vCPUs (AMD EPYC), summing to 2.6 h.", "PBEsol+U single point, 4 runs (20 atoms, spin-polarised): from 9 s (12 k-points, light settings) to 48 s (18 k-points) on 4 vCPUs (AMD EPYC), summing to 1.8 min.", "PBEsol+U search for the lowest filling of the orbitals, 2 runs (20 atoms, spin-polarised, light settings): 48 s (8 k-points) and 75 s (6 k-points) on 4 vCPUs (AMD EPYC).", "PBEsol+U relaxation, 3 runs (20 atoms, spin-polarised): from 64 s (18 k-points, 13 steps) to 2.8 min (24 k-points, 10 steps) on 16 vCPUs (AMD EPYC), summing to 5.0 min.", "PBEsol+U single point with band energies, 2 runs (20 atoms, 96 k-points, spin-polarised): 65 s (bands at 81 k-points) and 78 s (bands at 91 k-points) on 16 vCPUs (AMD EPYC).", "PBEsol+U DFPT permittivity and Born charges with their ground state (20 atoms, 36 k-points, 4×4×4 k-mesh for the field's response in a reduced basis, spin-polarised): 6.0 min on 16 vCPUs (AMD EPYC).", "phono3py and FourPhonon, phonon Boltzmann transport with three-phonon scattering and randomly sampled four-phonon processes, after a fit of force constants to given forces (10 atoms, 990 three-phonon q-points): 7.2 min on 16 vCPUs (AMD EPYC).", "Together these used 331 vCPU-hours."]}}